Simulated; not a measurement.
{"material": "Cmc2₁ MoP₂(021) on Fm-3m Ag(111)", "family": "joints between two conductors", "design": {"substrate": "Ag", "film": "MoP2", "fit": 1}, "method": "One abrupt interface between two stoichiometric slabs in vacuum, at 0 K, with the film strained to the substrate. Indices are on the axes of each space group's standard setting. Each crystal was relaxed beforehand in r²SCAN+rVV10 in VASP. The learned potential PET-MAD ranked its faces and endings, and with D3 chose the arrangement, and but for magnetic metals and some other magnets set the film's thinning and inner displacements and each slab's far face, which DFT holds as they are. r²SCAN+rVV10 in our DFT code (PAW, 480 eV, dipole correction) relaxed up to 6 Å on each side of the interface, and the same atoms of each slab alone, for up to three pairs of endings. The values are those of the pair with the highest work of separation less the cost of its two cuts, which is the potential's less what the bare slabs gain in DFT.", "check_against_measurements": {"summary": "The works were compared with published values for 30 pairs. The 6 pairs of solid elements, whose values rest on estimated surface energies, were 0.27 J/m² off (root mean square), but the 24 of a metal on a carbide, nitride or boride, mostly measured as liquid drops and then raised by 28% (the median by which the solid metals' calculated surface energies exceed their liquids' measured surface tensions), were 1.3 J/m² too high on average, and their differences hardly beat predicting none (1.15 against 1.26 J/m²). The work functions of 41 faces, nearly all of elements, were 0.31 eV off, and 0.11 eV too low on average. Works between other compounds, and the distance, are unchecked. About a fifth of the library was added after this comparison: most of its magnets, ordered alloys and semimetals, every crystal of over 24 atoms, and those with Pr, Nd or a noble gas.", "properties": {"work of separation": {"bar": "missed, with an error in a change of 1.18 J/m², against a bar of 0.45 and 1.44 for predicting no change", "least_change_taken_as_resolved": "1.45 J/m²"}, "contact potential": {"bar": "missed, with an error in a change of 0.41 eV, against a bar of 0.30 and 0.82 for predicting no change", "least_change_taken_as_resolved": "0.45 eV"}}}, "warnings": ["Nothing tests how far the two crystals would react in time, or whether this interface could be grown. Other faces, endings or oxygen contents can give very different values."], "substrate": {"formula": "Ag", "space_group": "Fm-3m", "lattice_lengths_A": [4.083, 4.083, 4.083], "face": "(111)", "cells_in_the_ending": 1, "outer_planes_before_relaxing": "Ag, Ag at 2.4 Å", "bare_work_function_eV": 4.54}, "film": {"formula": "MoP2", "space_group": "Cmc2_1", "lattice_lengths_A": [3.156, 11.183, 4.99], "face": "(021)", "cells_in_the_ending": 1, "outer_planes_before_relaxing": "P, Mo at 0.8 Å, Mo at 1.2 Å, P at 1.6 Å", "on_the_relaxed_bare_face": "each element's outermost atom lies at a depth of 0.0 Å for P and 0.8 Å for Mo", "note": "The lattice lengths are the unstrained crystal's, and the bare levels the strained film's.", "bare_work_function_eV": 4.79}, "fit": "4 cells of MoP₂(021) on 13 of Ag(111), with [1-12] along [2-31], in 93.8 Å² and 161 atoms; the film is strained by +0.1% and −1.0% in the plane and +0.4% along its normal", "values": {"work_of_separation_J_per_m2": 1.86, "shortest_distance_across_A": 2.35, "contact_potential_eV": 0.24}, "standard_errors": {}, "definitions": {"work_of_separation_J_per_m2": "The energy to part the interface into two relaxed slabs, with the film still strained.", "shortest_distance_across_A": "The shortest distance between an atom of the substrate and one of the film.", "contact_potential_eV": "The film's work function less the substrate's, on the bare faces that join."}, "search": ["the learned potential PET-MAD, with D3's dispersion, relaxed 32 placings, and has a work of separation of 1.98 J/m² for this one", "MoP₂ ends, before relaxing and in one cell of its face, in P, Mo at 0.8 Å, Mo at 1.2 Å, P at 1.6 Å"], "other_endings": [], "bonding": "shortest distance across 2.35 Å (P–Ag, the film's atom first); contacts within 1.17 times their covalent radii and 0.7 Å of both atoms' shortest: P–Ag 10.7 per nm² at 2.35–2.83 Å, Mo–Ag 16.0 per nm² at 2.83–3.45 Å", "structure": {"cell_A": [[-1.443, 7.5, 0.0], [-11.547, -5.0, 0.0], [0.0, 0.0, 38.4]], "symbols": "Ag Ag Ag Ag Ag Ag Ag Ag Ag Ag Ag Ag Ag Ag Ag Ag Ag Ag Ag Ag Ag Ag Ag Ag Ag Ag Ag Ag Ag Ag Ag Ag Ag Ag Ag Ag Ag Ag Ag Ag Ag Ag Ag Ag Ag Ag Ag Ag Ag Ag Ag Ag Ag Ag Ag Ag Ag Ag Ag Ag Ag Ag Ag Ag Ag P P P Mo Mo P P P P Mo Mo P P P P Mo Mo P P P P Mo Mo P P P P Mo Mo P P P P Mo Mo P P P P Mo Mo P P P P Mo Mo P P P P Mo Mo P P P P Mo Mo P P P P Mo Mo P P P P Mo Mo P P P P Mo Mo P P P P Mo Mo P P P P Mo Mo P P P P Mo Mo P", "substrate_atoms": 65, "positions_from_the_learned_potential_A": [[-10.1, -0.83, 6.64], [-10.1, -2.5, 9.0], [-8.66, -1.67, 11.35], [-10.11, -0.87, 13.65], [-10.11, -2.6, 16.1], [-11.55, 1.67, 6.64], [-11.55, -0.0, 9.0], [-10.1, 0.83, 11.35], [-11.57, 1.69, 13.71], [-11.57, -0.0, 15.9], [-7.22, -0.83, 6.64], [-7.22, -2.5, 9.0], [-5.77, -1.67, 11.35], [-7.19, -0.88, 13.69], [-7.19, -2.57, 16.27], [-8.66, 1.67, 6.64], [-8.66, -0.0, 9.0], [-7.22, 0.83, 11.35], [-8.7, 1.66, 13.68], [-8.67, -0.1, 15.92], [-8.66, -3.33, 6.64], [-10.1, 2.5, 9.0], [-8.66, 3.33, 11.35], [-8.61, -3.34, 13.77], [-10.2, 2.47, 16.13], [-5.77, 1.67, 6.64], [-5.77, -0.0, 9.0], [-4.33, 0.83, 11.35], [-5.83, 1.64, 13.66], [-5.72, -0.11, 16.0], [-7.22, 4.17, 6.64], [-7.22, 2.5, 9.0], [-5.77, 3.33, 11.35], [-7.16, 4.19, 13.83], [-7.38, 2.46, 16.04], [-2.89, 1.67, 6.64], [-2.89, -0.0, 9.0], [-1.44, 0.83, 11.35], [-2.96, 1.64, 13.64], [-2.93, -0.05, 16.26], [-4.33, 4.17, 6.64], [-4.33, 2.5, 9.0], [-2.89, 3.33, 11.35], [-4.31, 4.25, 13.66], [-4.5, 2.7, 15.84], [-4.33, -0.83, 6.64], [-5.77, 5.0, 9.0], [-4.33, 5.83, 11.35], [-4.29, -0.85, 13.76], [-5.79, 4.98, 16.81], [-11.55, -3.33, 6.64], [-12.99, 2.5, 9.0], [-10.1, -4.17, 11.35], [-11.48, -3.37, 13.65], [-1.46, 7.43, 16.57], [-1.44, 4.17, 6.64], [-1.44, 2.5, 9.0], [-11.55, -1.67, 11.35], [-1.48, 4.18, 13.66], [-1.43, 2.31, 15.78], [-2.89, 6.67, 6.64], [-2.89, 5.0, 9.0], [-1.44, 5.83, 11.35], [-2.86, 6.73, 13.87], [-2.86, 5.01, 16.15], [-10.49, -3.98, 31.65], [-11.32, -1.99, 31.76], [-10.73, 0.73, 30.46], [-1.35, 6.8, 30.19], [-1.15, 2.25, 29.78], [-10.58, -3.73, 28.96], [-11.67, -1.16, 28.19], [-12.49, 0.81, 27.95], [-10.56, -3.78, 26.83], [-1.19, 2.34, 26.49], [-11.1, 1.54, 26.02], [-11.86, -0.69, 25.25], [-1.4, 6.89, 24.42], [-0.79, 1.36, 24.22], [-11.84, -0.73, 23.1], [-11.13, 1.64, 22.76], [-10.93, -2.92, 22.31], [-1.6, 7.36, 21.51], [-1.26, 2.46, 20.78], [-10.75, 0.7, 20.49], [-1.58, 7.34, 19.29], [-11.01, -2.78, 19.16], [-12.25, 0.17, 18.7], [-1.49, 3.0, 18.02], [-1.82, -0.23, 31.65], [-2.66, 1.76, 31.76], [-2.07, 4.48, 30.46], [-4.24, 5.55, 30.19], [-4.04, 1.0, 29.78], [-1.92, 0.02, 28.96], [-3.01, 2.59, 28.19], [-3.83, 4.56, 27.95], [-1.9, -0.03, 26.83], [-4.08, 1.09, 26.49], [-2.44, 5.29, 26.02], [-3.2, 3.06, 25.25], [-4.29, 5.64, 24.42], [-3.68, 0.11, 24.22], [-3.18, 3.02, 23.1], [-2.48, 5.39, 22.77], [-2.27, 0.82, 22.32], [-4.49, 6.11, 21.5], [-4.15, 1.18, 20.76], [-2.12, 4.45, 20.51], [-4.44, 6.06, 19.29], [-2.31, 0.96, 19.18], [-3.62, 3.84, 18.7], [-4.28, 1.57, 17.93], [-4.71, -1.48, 31.65], [-5.54, 0.51, 31.76], [-4.96, 3.23, 30.46], [-7.12, 4.3, 30.19], [-6.93, -0.25, 29.78], [-4.81, -1.23, 28.96], [-5.9, 1.34, 28.19], [-6.72, 3.31, 27.95], [-4.79, -1.28, 26.83], [-6.96, -0.16, 26.49], [-5.33, 4.04, 26.02], [-6.09, 1.81, 25.25], [-7.18, 4.39, 24.42], [-6.56, -1.14, 24.22], [-6.07, 1.77, 23.1], [-5.37, 4.14, 22.77], [-5.16, -0.43, 22.31], [-7.38, 4.86, 21.48], [-7.04, -0.06, 20.74], [-4.98, 3.18, 20.54], [-7.37, 4.8, 19.26], [-5.21, -0.31, 19.15], [-6.39, 2.62, 18.69], [-7.21, 0.46, 17.94], [-7.6, -2.73, 31.65], [-8.43, -0.74, 31.76], [-7.85, 1.98, 30.46], [-10.01, 3.05, 30.19], [-9.81, -1.5, 29.78], [-7.69, -2.48, 28.96], [-8.78, 0.09, 28.19], [-9.6, 2.06, 27.95], [-7.67, -2.53, 26.83], [-9.85, -1.41, 26.49], [-8.22, 2.79, 26.02], [-8.98, 0.56, 25.25], [-10.07, 3.14, 24.42], [-9.45, -2.39, 24.22], [-8.95, 0.52, 23.1], [-8.25, 2.89, 22.76], [-8.05, -1.68, 22.3], [-10.26, 3.61, 21.48], [-9.92, -1.29, 20.75], [-7.85, 1.95, 20.48], [-10.24, 3.56, 19.26], [-8.11, -1.53, 19.12], [-9.33, 1.37, 18.64], [-10.18, -0.82, 17.93]], "relaxed_positions_A": [[-10.1, -0.83, 6.64], [-10.1, -2.5, 9.0], [-8.66, -1.67, 11.35], [-10.11, -0.87, 13.65], [-10.12, -2.58, 16.09], [-11.55, 1.67, 6.64], [-11.55, -0.0, 9.0], [-10.1, 0.83, 11.35], [-11.56, 1.71, 13.69], [-11.54, 0.06, 15.88], [-7.22, -0.83, 6.64], [-7.22, -2.5, 9.0], [-5.77, -1.67, 11.35], [-7.19, -0.88, 13.68], [-7.2, -2.55, 16.27], [-8.66, 1.67, 6.64], [-8.66, -0.0, 9.0], [-7.22, 0.83, 11.35], [-8.7, 1.66, 13.68], [-8.65, -0.08, 15.92], [-8.66, -3.33, 6.64], [-10.1, 2.5, 9.0], [-8.66, 3.33, 11.35], [-8.61, -3.33, 13.76], [-10.19, 2.52, 16.16], [-5.77, 1.67, 6.64], [-5.77, -0.0, 9.0], [-4.33, 0.83, 11.35], [-5.83, 1.65, 13.66], [-5.73, -0.1, 16.0], [-7.22, 4.17, 6.64], [-7.22, 2.5, 9.0], [-5.77, 3.33, 11.35], [-7.16, 4.19, 13.79], [-7.37, 2.51, 16.01], [-2.89, 1.67, 6.64], [-2.89, -0.0, 9.0], [-1.44, 0.83, 11.35], [-2.95, 1.65, 13.63], [-2.93, -0.05, 16.26], [-4.33, 4.17, 6.64], [-4.33, 2.5, 9.0], [-2.89, 3.33, 11.35], [-4.31, 4.26, 13.67], [-4.47, 2.69, 15.83], [-4.33, -0.83, 6.64], [-5.77, 5.0, 9.0], [-4.33, 5.83, 11.35], [-4.29, -0.84, 13.75], [-5.79, 4.97, 16.75], [-11.55, -3.33, 6.64], [-12.99, 2.5, 9.0], [-10.1, -4.17, 11.35], [-11.5, -3.35, 13.66], [-1.47, 7.47, 16.59], [-1.44, 4.17, 6.64], [-1.44, 2.5, 9.0], [-11.55, -1.67, 11.35], [-1.46, 4.19, 13.66], [-1.46, 2.36, 15.79], [-2.89, 6.67, 6.64], [-2.89, 5.0, 9.0], [-1.44, 5.83, 11.35], [-2.86, 6.73, 13.85], [-2.85, 5.04, 16.15], [-10.49, -3.98, 31.68], [-11.32, -1.99, 31.79], [-10.73, 0.73, 30.49], [-1.35, 6.8, 30.22], [-1.16, 2.25, 29.81], [-10.58, -3.73, 29.0], [-11.67, -1.16, 28.23], [-12.49, 0.81, 27.98], [-10.56, -3.78, 26.86], [-1.19, 2.34, 26.53], [-11.1, 1.54, 26.06], [-11.87, -0.69, 25.28], [-1.41, 6.89, 24.45], [-0.79, 1.36, 24.25], [-11.84, -0.73, 23.12], [-11.14, 1.65, 22.79], [-10.93, -2.92, 22.34], [-1.59, 7.37, 21.53], [-1.25, 2.47, 20.79], [-10.74, 0.68, 20.49], [-1.57, 7.33, 19.35], [-10.99, -2.79, 19.18], [-12.25, 0.16, 18.66], [-1.46, 2.98, 18.06], [-1.83, -0.23, 31.68], [-2.66, 1.76, 31.79], [-2.07, 4.48, 30.49], [-4.24, 5.55, 30.22], [-4.04, 1.0, 29.81], [-1.92, 0.02, 29.0], [-3.01, 2.59, 28.23], [-3.83, 4.56, 27.98], [-1.9, -0.03, 26.86], [-4.08, 1.09, 26.53], [-2.44, 5.29, 26.06], [-3.2, 3.06, 25.28], [-4.29, 5.64, 24.45], [-3.68, 0.11, 24.25], [-3.18, 3.02, 23.13], [-2.48, 5.4, 22.8], [-2.27, 0.83, 22.35], [-4.48, 6.11, 21.52], [-4.15, 1.19, 20.77], [-2.1, 4.43, 20.52], [-4.43, 6.05, 19.33], [-2.31, 0.95, 19.21], [-3.59, 3.83, 18.66], [-4.29, 1.59, 17.95], [-4.71, -1.48, 31.68], [-5.54, 0.51, 31.79], [-4.96, 3.23, 30.49], [-7.12, 4.3, 30.22], [-6.93, -0.25, 29.81], [-4.81, -1.23, 29.0], [-5.9, 1.34, 28.23], [-6.72, 3.31, 27.98], [-4.79, -1.28, 26.86], [-6.97, -0.16, 26.53], [-5.33, 4.04, 26.06], [-6.09, 1.81, 25.28], [-7.18, 4.39, 24.45], [-6.56, -1.14, 24.25], [-6.07, 1.77, 23.12], [-5.37, 4.14, 22.8], [-5.16, -0.43, 22.34], [-7.37, 4.85, 21.5], [-7.03, -0.06, 20.75], [-4.97, 3.17, 20.53], [-7.37, 4.79, 19.3], [-5.19, -0.32, 19.16], [-6.39, 2.61, 18.66], [-7.21, 0.46, 17.97], [-7.6, -2.73, 31.68], [-8.43, -0.74, 31.79], [-7.85, 1.98, 30.49], [-10.01, 3.05, 30.22], [-9.82, -1.5, 29.81], [-7.69, -2.48, 29.0], [-8.78, 0.09, 28.23], [-9.61, 2.06, 27.98], [-7.68, -2.53, 26.86], [-9.85, -1.41, 26.53], [-8.22, 2.79, 26.06], [-8.98, 0.56, 25.28], [-10.07, 3.14, 24.45], [-9.45, -2.39, 24.25], [-8.95, 0.52, 23.12], [-8.26, 2.89, 22.79], [-8.04, -1.67, 22.33], [-10.26, 3.61, 21.49], [-9.91, -1.29, 20.76], [-7.85, 1.92, 20.49], [-10.23, 3.56, 19.3], [-8.11, -1.54, 19.15], [-9.33, 1.36, 18.61], [-10.17, -0.81, 17.94]], "largest_force_eV_per_A": 0.025}, "run_times": ["structure search with the learned potential PET-MAD and D3 (161 atoms): 311 s on 16 vCPUs (AMD EPYC).", "r²SCAN+rVV10 relaxation of a slab in our DFT code, 3 runs (65 to 161 atoms): 49 to 727 s each on 16 vCPUs (Intel Xeon).", "r²SCAN+rVV10 single point of a slab in our DFT code, 3 runs (65 to 161 atoms): 98 to 654 s each on 16 vCPUs (Intel Xeon)."]}